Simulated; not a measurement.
{"series": "Binding of C₉H₆NO⁻, to give M(III) with 1 × 8-hydroxyquinolinate, at a net charge of +2", "what_changes": "the element M", "about": "These values are gathered from the members' own records, and the series may have further members that aren't given here. A pair of members is compared in the methods that have both. The methods disagree on it if two put it in opposite orders, each by more than any stated margin, and it's otherwise too close to tell if one is within that margin. Signs are counted likewise. A percentage is null where the mean size is within the margin. Agreement between methods doesn't show that they're right.", "quantities": [{"quantity": "log₁₀ K of binding, with 12 outer waters", "methods_and_checks": ["Single points in def2-TZVPD and SMD water, with any CCSD(T) in a local approximation (DLPNO) and near its basis limit, on B3LYP-D4's structures and vibrations of the lowest forms that a learned potential proposed, at 25 °C. Any CCSD(T) has ωB97M-V's outer waters. All methods share their arrangements, which scatter by about 6 kJ/mol a solute, so small differences between members may be chance. Against 553 binding constants that were measured, or follow from measured constants, ωB97M-V's values with 12 outer waters were 2.5 powers of ten off on average (50% of their mean size), with a mean error of +1.8. The other methods' average misses were: PBE0-D3(BJ) 3.3, r²SCAN-D4 2.9, CCSD(T) 2.5 (on 131). Between like-charged cases that differ only in the ion or the ligand, the 2741 changes were off by 67% of their measured mean size, and 92% of the 1754 of a power of ten or more had the right sign. Within one oxidation state, the 2708 changes were off by 67% of their measured mean size, and 92% of the 1736 of a power of ten or more had the right sign. The check of ωB97M-V, whose marks were 2 powers of ten, 50% and 85%, was missed."], "members": [{"member": "Al", "note": "[Al(H₂O)₆]³⁺ + C₉H₆NO⁻ ⇌ [Al(C₉H₆NO)(H₂O)₄]²⁺ + 2 H₂O.", "ωB97M-V": 11.4, "PBE0-D3(BJ)": 12.5, "r²SCAN-D4": 10.2, "CCSD(T)": 11.5}, {"member": "Fe", "note": "[Fe(H₂O)₆]³⁺ + C₉H₆NO⁻ ⇌ [Fe(C₉H₆NO)(H₂O)₄]²⁺ + 2 H₂O. Its record lists a doubt.", "ωB97M-V": 12.8, "PBE0-D3(BJ)": 14.1, "r²SCAN-D4": 13.5}, {"member": "Ga", "note": "[Ga(H₂O)₆]³⁺ + C₉H₆NO⁻ ⇌ [Ga(C₉H₆NO)(H₂O)₄]²⁺ + 2 H₂O.", "ωB97M-V": 14.4, "PBE0-D3(BJ)": 15.3, "r²SCAN-D4": 13.2}, {"member": "Ru", "note": "[Ru(H₂O)₆]³⁺ + C₉H₆NO⁻ ⇌ [Ru(C₉H₆NO)(H₂O)₄]²⁺ + 2 H₂O.", "ωB97M-V": 19.7, "PBE0-D3(BJ)": 21.3, "r²SCAN-D4": 21.3}, {"member": "In", "note": "[In(H₂O)₆]³⁺ + C₉H₆NO⁻ ⇌ [In(C₉H₆NO)(H₂O)₄]²⁺ + 2 H₂O. Its record lists a doubt.", "ωB97M-V": 15.1, "PBE0-D3(BJ)": 16.2, "r²SCAN-D4": 14.3}, {"member": "Ce", "note": "[Ce(H₂O)₈]³⁺ + C₉H₆NO⁻ ⇌ [Ce(C₉H₆NO)(H₂O)₆]²⁺ + 2 H₂O.", "ωB97M-V": 8.0, "PBE0-D3(BJ)": 9.5, "r²SCAN-D4": 7.6}], "agreement": {"margin": 0.5, "all methods": {"on_each_member's_sign": {"agree": 6, "disagree": 0}, "on_each_pair's_order": {"agree": 14, "disagree": 0, "too_close_to_tell": 1}}, "PBE0-D3(BJ) against ωB97M-V": {"on_each_member's_sign": {"agree": 6, "disagree": 0}, "on_each_pair's_order": {"agree": 15, "disagree": 0}, "mean_difference": 1.25, "mean_absolute_difference_as_percent_of_the_mean_size": 9.2, "mean_absolute_difference_in_changes_between_members_as_percent_of_their_mean_size": 6.9}, "r²SCAN-D4 against ωB97M-V": {"on_each_member's_sign": {"agree": 6, "disagree": 0}, "on_each_pair's_order": {"agree": 14, "disagree": 0, "too_close_to_tell": 1}, "mean_difference": -0.217, "mean_absolute_difference_as_percent_of_the_mean_size": 7.2, "mean_absolute_difference_in_changes_between_members_as_percent_of_their_mean_size": 28.2}}}, {"quantity": "log₁₀ K of binding, with no outer waters", "methods_and_checks": ["Single points in def2-TZVPD and SMD water, with any CCSD(T) in a local approximation (DLPNO) and near its basis limit, on B3LYP-D4's structures and vibrations of the lowest forms that a learned potential proposed, at 25 °C. Each species' form was chosen by ωB97M-V, allowing for outer waters, and so needn't be its lowest without them, or in another method. Against 553 binding constants that were measured, or follow from measured constants, ωB97M-V's values with no outer waters were 9.3 powers of ten off on average (185% of their mean size), with a mean error of +9.3. The other methods' average misses were: PBE0-D3(BJ) 10.0, r²SCAN-D4 10.1, LC-ωPBE-D3(BJ) 10.4, CCSD(T) 9.1 (on 188). Between like-charged cases that differ only in the ion or the ligand, the 2741 changes were off by 121% of their measured mean size, and 93% of the 1754 of a power of ten or more had the right sign. Within one oxidation state, the 2708 changes were off by 120% of their measured mean size, and 93% of the 1736 of a power of ten or more had the right sign. The check of ωB97M-V, whose marks were 2 powers of ten, 50% and 85%, was missed."], "members": [{"member": "Al", "note": "[Al(H₂O)₆]³⁺ + C₉H₆NO⁻ ⇌ [Al(C₉H₆NO)(H₂O)₄]²⁺ + 2 H₂O.", "ωB97M-V": 24.4, "PBE0-D3(BJ)": 24.6, "r²SCAN-D4": 23.1, "LC-ωPBE-D3(BJ)": 26.1, "CCSD(T)": 24.5}, {"member": "Fe", "note": "[Fe(H₂O)₆]³⁺ + C₉H₆NO⁻ ⇌ [Fe(C₉H₆NO)(H₂O)₄]²⁺ + 2 H₂O. For [Fe(C₉H₆NO)(H₂O)₄]²⁺: Its C₉H₆NO has a spin population of 0.9 in ωB97M-V, and so is largely a radical. The centre's oxidation state is only formal. Its record lists a doubt.", "ωB97M-V": 30.0, "PBE0-D3(BJ)": 32.5, "r²SCAN-D4": 33.3, "LC-ωPBE-D3(BJ)": 34.0}, {"member": "Ga", "note": "[Ga(H₂O)₆]³⁺ + C₉H₆NO⁻ ⇌ [Ga(C₉H₆NO)(H₂O)₄]²⁺ + 2 H₂O.", "ωB97M-V": 27.5, "PBE0-D3(BJ)": 27.9, "r²SCAN-D4": 26.8, "LC-ωPBE-D3(BJ)": 29.2}, {"member": "Ru", "note": "[Ru(H₂O)₆]³⁺ + C₉H₆NO⁻ ⇌ [Ru(C₉H₆NO)(H₂O)₄]²⁺ + 2 H₂O.", "ωB97M-V": 35.8, "PBE0-D3(BJ)": 38.0, "r²SCAN-D4": 39.1, "LC-ωPBE-D3(BJ)": 37.4}, {"member": "In", "note": "[In(H₂O)₆]³⁺ + C₉H₆NO⁻ ⇌ [In(C₉H₆NO)(H₂O)₄]²⁺ + 2 H₂O. Its record lists a doubt.", "ωB97M-V": 24.0, "PBE0-D3(BJ)": 24.6, "r²SCAN-D4": 23.6, "LC-ωPBE-D3(BJ)": 25.5}, {"member": "Ce", "note": "[Ce(H₂O)₈]³⁺ + C₉H₆NO⁻ ⇌ [Ce(C₉H₆NO)(H₂O)₆]²⁺ + 2 H₂O.", "ωB97M-V": 13.8, "PBE0-D3(BJ)": 14.5, "r²SCAN-D4": 13.6, "LC-ωPBE-D3(BJ)": 15.2}], "agreement": {"margin": 0.5, "all methods": {"on_each_member's_sign": {"agree": 6, "disagree": 0}, "on_each_pair's_order": {"agree": 14, "disagree": 0, "too_close_to_tell": 1}}, "PBE0-D3(BJ) against ωB97M-V": {"on_each_member's_sign": {"agree": 6, "disagree": 0}, "on_each_pair's_order": {"agree": 14, "disagree": 0, "too_close_to_tell": 1}, "mean_difference": 1.1, "mean_absolute_difference_as_percent_of_the_mean_size": 4.2, "mean_absolute_difference_in_changes_between_members_as_percent_of_their_mean_size": 13.0}, "r²SCAN-D4 against ωB97M-V": {"on_each_member's_sign": {"agree": 6, "disagree": 0}, "on_each_pair's_order": {"agree": 14, "disagree": 0, "too_close_to_tell": 1}, "mean_difference": 0.667, "mean_absolute_difference_as_percent_of_the_mean_size": 5.9, "mean_absolute_difference_in_changes_between_members_as_percent_of_their_mean_size": 26.8}, "LC-ωPBE-D3(BJ) against ωB97M-V": {"on_each_member's_sign": {"agree": 6, "disagree": 0}, "on_each_pair's_order": {"agree": 14, "disagree": 0, "too_close_to_tell": 1}, "mean_difference": 1.98, "mean_absolute_difference_as_percent_of_the_mean_size": 7.7, "mean_absolute_difference_in_changes_between_members_as_percent_of_their_mean_size": 10.5}}}, {"quantity": "the product's shortest bond from the centre to that ligand, in Å", "methods_and_checks": ["B3LYP-D4 in C-PCM water, with no outer waters. Each species' form was chosen by ωB97M-V, allowing for outer waters, and so needn't be its lowest without them, or in another method."], "members": [{"member": "Al", "note": "In [Al(C₉H₆NO)(H₂O)₄]²⁺.", "B3LYP-D4": 1.831}, {"member": "Fe", "note": "In [Fe(C₉H₆NO)(H₂O)₄]²⁺. For [Fe(C₉H₆NO)(H₂O)₄]²⁺: Its C₉H₆NO has a spin population of 0.9 in ωB97M-V, and so is largely a radical. The centre's oxidation state is only formal.", "B3LYP-D4": 1.972}, {"member": "Ga", "note": "In [Ga(C₉H₆NO)(H₂O)₄]²⁺.", "B3LYP-D4": 1.917}, {"member": "Ru", "note": "In [Ru(C₉H₆NO)(H₂O)₄]²⁺.", "B3LYP-D4": 1.943}, {"member": "In", "note": "In [In(C₉H₆NO)(H₂O)₄]²⁺.", "B3LYP-D4": 2.119}, {"member": "Ce", "note": "In [Ce(C₉H₆NO)(H₂O)₆]²⁺.", "B3LYP-D4": 2.32}]}]}